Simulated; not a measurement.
{"material": "amorphous SiO₂/largely crystalline HfO₂ with an oxide layer of 50% Ac and 50% Hg", "family": "dipole layers between amorphous silica and largely crystalline hafnia", "design": {"dopant": "Hg", "codopant": "Ac", "share": 50}, "added_cations_1e14_per_cm2": {"Ac": 3.63, "Hg": 3.63}, "method": "Learned potentials made this structure. NEP89 quenched the two films, and PET-MAD relaxed them, and then, with every mass set to 25 u, melted the middle of the stack at 5000 K, held it at 3200 K for 4.5 ps, cooled it to 1400 K in 9 ps and then to 100 K, and relaxed it. r²SCAN at 500 eV (PAW, Γ point, dipole correction) then relaxed it for up to 12 steps, towards 0.12 eV/Å. Atoms tagged 0 stayed where the potentials put them, and those tagged 2 moved as one body. The undoped stacks' and crystalline oxides' values were calculated beforehand in the DFT code, with the same PAW files. A threshold shift is the vacuum step of a blank, which is the same stack with a layer of HfO₂, less this stack's.", "check_against_measurements": "This method missed its check: for six elements, differences between mean shifts were 0.32 V off, where 0.25 was allowed and predicting no change gives 0.44. That supports a large change's direction, and not its size. The other quantities are unchecked. No measured shift was compared for Ac. No measured shift was compared for Hg.", "limits": "There is no silicon channel, gate metal or fixed charge, and the layer was put at the interface by hand. The potentials have no explicit long-range electrostatics. PET-MAD's energies favour large dipoles more than r²SCAN's do, so it probably exaggerates differences between layers. The slab's free faces can set its gap. The melt's height is fixed by an assumed volume for each oxide, which the added thickness mostly repeats.", "note": "This is one small glass. Its step scatters from glass to glass by 0.6 to 1.2 V, depending on the layer, so only the mean of many is a prediction. A state's shares are as the DFT code divides it among the atoms, and another division would give other shares.", "zero_of_the_shifts": "The blank only adds HfO₂ to HfO₂, which should shift nothing, yet its vacuum step lies 0.26 ± 0.05 V from that of the stack with no layer, for an unknown cause. So the zero of these shifts is unsure by about that much, and those from the blank were mostly more negative than the measured ones.", "left_out_of_the_mean_because": "the gap was under 0.2 eV", "r2SCAN": {"vacuum_step_hafnia_less_silica_eV": -1.018, "slab_gap_eV": 0.046, "highest_filled_state_shares": {"O": 0.95, "Si": 0.0, "Hf": 0.04, "Ac": 0.0, "Hg": 0.0}, "lowest_empty_state_shares": {"O": 0.94, "Si": 0.0, "Hf": 0.04, "Ac": 0.0, "Hg": 0.02}, "threshold_shift_V": -1.368, "largest_force_left_eV_per_angstrom": 0.236, "dopants": {"Ac": {"effective_coordination_number": 5.48, "oxygen_bond_angstrom": 2.539, "share_of_its_oxygens_on_Si": 0.55, "share_of_its_oxygens_on_Hf": 0.55}, "Hg": {"effective_coordination_number": 2.32, "oxygen_bond_angstrom": 2.227, "share_of_its_oxygens_on_Si": 0.9, "share_of_its_oxygens_on_Hf": 0.2}}, "Si_O_Si_bridges": 38, "oxygens_on_one_Si": 20, "O_O_bonds": 0}, "structure_from_the_learned_potentials": {"cell_angstrom": [10.5, 10.5, 30.0], "elements": "O Si Si Si O O O Si O O O Si Si O Si O Si Si Si O Si O O Si O O O Si Si O O O O O Si O O Si O O Si O O O O Si O O Si O O O O Si O Si O O O Si Si O O Si O O O O O O O O Hf O O Hf O O O O Hf O O Hf Hf O Hf O O O Hf O Hf O O O O O Hf O Hf O O O Hf O O Hf O O Hf Hf O O Hf O O O O Hf Hf O O O O Hf O Hf O O Hf O O O Hf O O O Hf O Hf O O Hf Ac O O Hg Hg Ac O O Ac O O Ac O Hg O O Hg O", "tags": "111000111110010001101110010110011100010110000011001010110000011100100001212122111212211222111112212121112212111121222211221111222212112222221121111111111111111111", "positions_angstrom": [[6.33, 4.384, 12.219], [6.008, 5.882, 11.789], [6.36, 7.408, 9.356], [1.159, 3.825, 6.197], [6.919, 7.622, 6.212], [6.469, 1.469, 6.434], [10.334, 4.324, 10.194], [9.681, 3.476, 11.446], [6.314, 1.545, 13.032], [7.369, 0.244, 11.09], [1.846, 6.452, 12.148], [8.874, 3.632, 6.522], [10.361, 4.846, 8.698], [1.538, 9.895, 15.649], [3.841, 4.795, 6.001], [1.033, 4.197, 7.784], [7.846, 0.888, 7.111], [8.278, 1.171, 10.155], [4.206, 9.458, 10.342], [4.77, 3.497, 5.602], [9.354, 7.616, 15.235], [9.808, 0.78, 10.206], [4.488, 2.67, 15.052], [8.081, 8.376, 7.096], [1.217, 0.791, 8.434], [6.853, 6.73, 12.905], [1.856, 8.238, 7.614], [2.261, 0.469, 16.635], [0.578, 10.443, 9.718], [8.982, 2.022, 6.816], [10.392, 9.069, 9.066], [9.188, 4.458, 12.608], [3.254, 8.498, 11.241], [0.387, 4.776, 15.564], [2.26, 1.358, 7.331], [3.602, 4.779, 7.6], [3.718, 9.927, 8.824], [5.016, 1.476, 16.002], [2.317, 4.683, 5.408], [8.402, 2.681, 10.763], [7.332, 1.552, 14.341], [7.567, 8.204, 8.656], [1.594, 2.268, 6.182], [10.159, 4.002, 5.571], [4.715, 6.122, 5.679], [6.066, 3.047, 6.485], [4.446, 6.275, 11.807], [5.517, 8.547, 10.083], [0.318, 7.854, 8.09], [0.245, 6.421, 8.863], [1.323, 10.19, 11.105], [8.157, 9.908, 6.555], [6.378, 0.736, 15.447], [4.162, 3.597, 8.542], [0.529, 2.66, 12.006], [3.301, 7.294, 12.357], [7.372, 3.883, 5.96], [3.384, 2.216, 8.143], [7.768, 0.681, 8.697], [3.17, 9.232, 7.448], [5.41, 7.195, 6.689], [3.924, 3.828, 10.119], [6.776, 6.272, 10.397], [6.083, 0.264, 12.094], [5.585, 6.609, 8.204], [2.811, 0.039, 6.554], [4.708, 0.266, 11.186], [9.612, 7.793, 6.969], [8.996, 4.578, 7.845], [4.389, 8.449, 6.757], [5.712, 3.369, 8.057], [0.122, 7.979, 14.242], [4.228, 0.014, 24.163], [5.132, 8.312, 17.23], [5.701, 0.015, 22.778], [2.552, 0.014, 20.171], [2.936, 8.772, 24.535], [8.221, 7.013, 22.584], [2.066, 0.095, 18.202], [2.723, 3.556, 18.465], [5.979, 5.269, 19.4], [8.224, 3.514, 22.585], [10.37, 3.7, 17.974], [4.229, 3.514, 24.166], [6.813, 5.267, 23.07], [6.946, 8.692, 20.968], [4.822, 4.35, 16.116], [5.696, 7.016, 22.776], [0.13, 1.764, 24.586], [0.129, 8.766, 24.588], [5.835, 1.94, 19.33], [6.998, 1.801, 21.007], [2.922, 3.372, 20.379], [9.416, 1.63, 20.21], [2.12, 5.236, 20.895], [2.975, 0.015, 22.577], [5.376, 8.763, 24.591], [1.681, 8.793, 20.963], [9.481, 3.514, 24.166], [6.218, 9.384, 12.903], [1.562, 5.269, 23.064], [1.732, 1.792, 20.938], [4.675, 6.708, 19.734], [3.98, 9.088, 19.913], [1.566, 1.766, 23.063], [0.445, 7.018, 22.773], [9.392, 8.874, 20.131], [6.816, 1.764, 23.071], [4.075, 1.368, 19.994], [8.572, 6.171, 14.933], [1.497, 3.689, 16.944], [2.747, 7.152, 20.281], [5.701, 3.516, 22.779], [10.031, 7.368, 16.696], [1.565, 8.767, 23.062], [0.45, 0.016, 22.772], [0.127, 5.266, 24.589], [5.374, 5.266, 24.592], [1.906, 7.064, 18.57], [8.7, 3.464, 20.482], [9.478, 7.015, 24.166], [8.227, 0.008, 22.585], [4.906, 3.736, 20.07], [3.495, 7.745, 13.883], [8.773, 0.91, 14.003], [8.284, 10.49, 20.459], [2.973, 3.517, 22.582], [9.483, 0.012, 24.165], [8.187, 5.267, 24.539], [8.19, 1.767, 24.54], [8.515, 7.134, 20.508], [2.933, 5.271, 24.535], [6.702, 0.012, 19.047], [7.494, 3.099, 14.845], [6.814, 8.765, 23.069], [2.969, 7.024, 22.58], [0.448, 3.517, 22.773], [2.937, 1.768, 24.534], [4.226, 7.017, 24.164], [5.377, 1.764, 24.592], [5.705, 8.567, 19.079], [7.131, 5.309, 21.038], [8.187, 8.764, 24.542], [7.499, 4.812, 13.794], [2.014, 7.528, 16.378], [8.221, 8.728, 15.066], [9.44, 5.374, 19.991], [0.006, 7.586, 11.555], [1.057, 5.428, 13.81], [0.329, 10.414, 13.597], [5.778, 5.457, 14.841], [7.391, 3.505, 19.023], [8.855, 5.273, 17.358], [3.018, 5.144, 16.223], [6.099, 5.101, 17.435], [5.901, 8.054, 14.988], [7.285, 7.018, 18.916], [8.18, 8.485, 12.192], [5.359, 2.328, 17.356], [1.673, 1.892, 16.135], [2.282, 3.164, 11.056], [3.871, 0.355, 16.25]]}, "structure_after_r2SCAN": {"cell_angstrom": [10.5, 10.5, 30.0], "elements": "O Si Si Si O O O Si O O O Si Si O Si O Si Si Si O Si O O Si O O O Si Si O O O O O Si O O Si O O Si O O O O Si O O Si O O O O Si O Si O O O Si Si O O Si O O O O O O O O Hf O O Hf O O O O Hf O O Hf Hf O Hf O O O Hf O Hf O O O O O Hf O Hf O O O Hf O O Hf O O Hf Hf O O Hf O O O O Hf Hf O O O O Hf O Hf O O Hf O O O Hf O O O Hf O Hf O O Hf Ac O O Hg Hg Ac O O Ac O O Ac O Hg O O Hg O", "tags": "111000111110010001101110010110011100010110000011001010110000011100100001212122111212211222111112212121112212111121222211221111222212112222221121111111111111111111", "positions_angstrom": [[6.386, 4.352, 12.195], [6.034, 5.85, 11.772], [6.35, 7.419, 9.357], [1.159, 3.825, 6.197], [6.919, 7.622, 6.212], [6.469, 1.469, 6.434], [10.389, 4.27, 10.173], [9.738, 3.409, 11.41], [6.362, 1.534, 12.994], [7.295, 0.21, 11.03], [1.877, 6.293, 12.194], [8.874, 3.632, 6.522], [10.361, 4.846, 8.698], [1.871, 10.072, 15.617], [3.841, 4.795, 6.001], [1.033, 4.197, 7.784], [7.846, 0.888, 7.111], [8.293, 1.1, 10.164], [4.144, 9.424, 10.357], [4.77, 3.497, 5.602], [9.544, 7.594, 15.085], [9.794, 0.603, 10.341], [4.797, 2.708, 15.212], [8.081, 8.376, 7.096], [1.217, 0.791, 8.434], [6.865, 6.683, 12.917], [1.856, 8.238, 7.614], [2.662, 0.51, 16.684], [0.607, 10.428, 9.698], [8.982, 2.022, 6.816], [10.392, 9.069, 9.066], [9.277, 4.426, 12.55], [3.219, 8.392, 11.234], [0.653, 4.567, 15.689], [2.26, 1.358, 7.331], [3.602, 4.779, 7.6], [3.718, 9.927, 8.824], [5.431, 1.475, 16.042], [2.317, 4.683, 5.408], [8.465, 2.617, 10.733], [7.534, 1.519, 14.173], [7.567, 8.204, 8.656], [1.594, 2.268, 6.182], [10.159, 4.002, 5.571], [4.715, 6.122, 5.679], [6.066, 3.047, 6.485], [4.466, 6.197, 11.807], [5.478, 8.536, 10.09], [0.318, 7.854, 8.09], [0.245, 6.421, 8.863], [1.53, 10.286, 10.99], [8.157, 9.908, 6.555], [6.704, 0.708, 15.364], [4.162, 3.597, 8.542], [0.568, 2.559, 11.958], [3.306, 7.191, 12.354], [7.372, 3.883, 5.96], [3.384, 2.216, 8.143], [7.768, 0.681, 8.697], [3.17, 9.232, 7.448], [5.41, 7.195, 6.689], [3.942, 3.829, 10.116], [6.793, 6.286, 10.396], [6.053, 0.248, 12.071], [5.585, 6.609, 8.204], [2.811, 0.039, 6.554], [4.629, 0.222, 11.243], [9.612, 7.793, 6.969], [8.996, 4.578, 7.845], [4.389, 8.449, 6.757], [5.712, 3.369, 8.057], [0.352, 8.028, 14.194], [5.099, 0.042, 24.077], [5.948, 8.403, 17.265], [6.571, 0.043, 22.692], [3.293, 0.034, 20.111], [3.806, 8.8, 24.45], [9.091, 7.041, 22.498], [2.565, 0.008, 18.229], [3.578, 3.714, 18.318], [6.701, 5.302, 19.432], [9.094, 3.542, 22.499], [10.879, 3.843, 18.444], [5.099, 3.542, 24.08], [7.683, 5.295, 22.984], [7.808, 8.697, 20.887], [5.023, 4.327, 16.365], [6.566, 7.044, 22.69], [1.0, 1.792, 24.5], [0.999, 8.794, 24.503], [6.602, 1.939, 19.272], [7.886, 1.849, 20.898], [3.727, 3.394, 20.301], [10.265, 1.558, 20.017], [2.928, 5.258, 20.798], [3.846, 0.043, 22.492], [6.247, 8.791, 24.506], [2.448, 8.81, 20.887], [10.351, 3.542, 24.081], [6.219, 9.37, 12.874], [2.432, 5.297, 22.978], [2.52, 1.854, 20.847], [5.464, 6.764, 19.789], [4.72, 9.129, 19.82], [2.436, 1.794, 22.977], [1.315, 7.046, 22.688], [10.204, 8.896, 19.97], [7.686, 1.792, 22.986], [4.81, 1.403, 19.87], [8.864, 6.105, 14.748], [1.922, 3.822, 17.172], [3.514, 7.204, 20.183], [6.571, 3.544, 22.693], [10.176, 7.322, 16.575], [2.435, 8.795, 22.976], [1.32, 0.044, 22.687], [0.998, 5.294, 24.503], [6.244, 5.294, 24.506], [2.65, 7.06, 18.481], [9.546, 3.381, 20.279], [10.349, 7.043, 24.08], [9.097, 0.036, 22.5], [5.697, 3.73, 20.1], [3.521, 7.659, 13.876], [8.913, 0.852, 13.689], [9.088, 10.505, 20.363], [3.844, 3.545, 22.496], [10.354, 0.04, 24.079], [9.057, 5.295, 24.454], [9.06, 1.795, 24.455], [9.305, 7.208, 20.407], [3.804, 5.299, 24.449], [7.466, 0.038, 19.027], [7.794, 3.041, 14.714], [7.684, 8.793, 22.983], [3.839, 7.052, 22.494], [1.318, 3.545, 22.688], [3.807, 1.796, 24.449], [5.096, 7.045, 24.078], [6.248, 1.792, 24.506], [6.479, 8.596, 19.068], [8.009, 5.338, 20.944], [9.057, 8.792, 24.456], [7.599, 4.78, 13.728], [2.116, 7.656, 16.265], [8.369, 8.651, 14.878], [10.22, 5.373, 20.133], [-0.058, 7.345, 11.613], [1.217, 5.284, 13.897], [0.569, 10.494, 13.353], [6.037, 5.372, 15.021], [8.115, 3.536, 18.91], [9.104, 5.114, 17.081], [3.237, 5.204, 16.182], [6.51, 5.092, 17.486], [6.004, 8.073, 14.954], [8.038, 6.95, 18.85], [8.19, 8.505, 12.187], [5.967, 2.286, 17.356], [2.104, 2.018, 16.482], [2.3, 3.108, 10.992], [4.271, 0.369, 16.294]]}, "run_times": ["melt and quench of 2 cells with the learned potential PET-MAD, 64 runs (162 atoms): 2,187 to 12,971 s each on 4 vCPUs (AMD EPYC, Intel Xeon).", "r²SCAN relaxation, 117 runs (162 atoms): 395 to 4,771 s each on 16 vCPUs (AMD EPYC, Intel Xeon).", "HSE06 single point (162 atoms): 1,364 s on 16 vCPUs (AMD EPYC)."]}